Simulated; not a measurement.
{"formula": "C7H8N2O4S", "space_group": "P-1", "property": "effective masses", "method": {"name": "r²SCAN+rVV10 without spin–orbit coupling or phonons, as the bare bands' conductivity masses, averaged over each edge's carriers at 300 K", "program": "The DFT code and BoltzTraP2 26.3.1"}, "notes": ["A carrier's mass is the harmonic mean over directions.", "The distance to the next band is the least at one k-point, among the states within 0.1 eV of the edge.", "A density-of-states mass gives the effective density of states at 300 K, and can lie under the conductivity mass where a band isn't parabolic.", "Values are capped at 50 mₑ. A heavier mass is only rough, and the interpolation's noise can make it far too light.", "Coordinates of k are in the reciprocal axes of the conventional cell.", "The remaining notes are on the crystal's structure and ground state.", "In a crystal of molecules, the gap in r²SCAN+rVV10 was typically 35 to 45% narrower than by G₀W₀ in our tests."], "values": {"electron_mass_mₑ": 15, "electron_masses_by_direction_mₑ": {"along [1−10]": 8.5, "at 11° from [110]": 14, "at 3° from the normal to the ab plane": "over 50"}, "electron_density_of_states_mass_mₑ": 9.5, "effective_density_of_conduction_states_at_300_K_per_cm3": 7.3e+20, "conduction_bottom_at": "zone-boundary point k = (0.5, 0, −0.5)", "distance_to_the_next_conduction_band_eV": 0.06, "hole_mass_mₑ": 12, "hole_masses_by_direction_mₑ": {"at 12° from [101]": 6.0, "at 18° from a": 14, "at 10° from the normal to the ac plane": "over 50"}, "hole_density_of_states_mass_mₑ": 11, "effective_density_of_valence_states_at_300_K_per_cm3": 9.6e+20, "valence_top_at": "near k = (0.33, −0.58, 0.12)", "distance_to_the_next_valence_band_eV": 0.07}, "structure": {"cell": {"a": 6.658, "b": 8.046, "c": 8.564, "alpha": 99.74, "beta": 109.26, "gamma": 98.39}, "sites": [["C", "2i", -0.0032, 0.0406, 0.2186], ["C", "2i", 0.0681, 0.2162, 0.2347], ["C", "2i", 0.1049, 0.9681, 0.3495], ["C", "2i", 0.2427, 0.3136, 0.3798], ["C", "2i", 0.2789, 0.0611, 0.4939], ["C", "2i", 0.3471, 0.2361, 0.5072], ["C", "2i", 0.416, 0.6856, 0.8659], ["H", "2i", 0.058, 0.4236, 0.1224], ["H", "2i", 0.1353, 0.038, 0.893], ["H", "2i", 0.2914, 0.4512, 0.3922], ["H", "2i", 0.3568, -0.0004, 0.5935], ["H", "2i", 0.3448, 0.5532, 0.7926], ["H", "2i", 0.3946, 0.7782, 0.7858], ["H", "2i", 0.4122, 0.2991, 0.058], ["H", "2i", 0.4801, 0.3118, 0.6202], ["O", "2i", 0.1225, 0.2986, 0.7942], ["O", "2i", 0.1358, 0.7174, 0.4443], ["O", "2i", 0.2903, 0.6033, 0.1093], ["O", "2i", 0.3639, 0.9109, 0.0975], ["N", "2i", 0.0229, 0.6995, 0.8937], ["N", "2i", 0.0345, 0.7833, 0.3324], ["S", "2i", 0.2833, 0.7321, 0.0097]], "relaxed_in": "r²SCAN+rVV10", "starting_structure": "a measured one from the Crystallography Open Database"}, "ground_state": {"method": "r²SCAN+rVV10", "program": "dft", "energy_above_hull_meV_per_atom": 376, "magnetic_order": "none"}, "notes_on_the_results": {"notes": ["Electrons, whose edge lies at the zone-boundary point k = (0.5, 0, −0.5): 8.51 mₑ along [1−10], 13.8 at 11° from [110] and 66 at 3° from the normal to the ab plane, with a harmonic mean of 14.6. Their density-of-states mass, with all bands and valleys, is 9.49 mₑ. At the edge's own wavevector, the next band lies 0.30 eV higher. Among the states within 0.1 eV of the edge, that vertical distance falls to about 0.06 eV.", "Holes, whose edge lies at a point near k = (0.33, −0.58, 0.12): 5.98 mₑ at 12° from [101], 13.7 at 18° from a and 66 at 10° from the normal to the ac plane, with a harmonic mean of 11.7. Their density-of-states mass, with all bands and valleys, is 11.4 mₑ. At the edge's own wavevector, the next band lies 0.25 eV lower. Among the states within 0.1 eV of the edge, that vertical distance falls to about 0.07 eV.", "The remaining notes are on the crystal's structure and ground state.", "Its volume ends 8% smaller than in the measured structure from which it began. The calculation leaves out thermal and zero-point expansion."], "on_the_method": {"known_error": "We have no test on crystals of molecules or on bands as narrow as its electrons' and holes', whose masses depend strongly on the functional, and whose real carriers often hop as small polarons."}}, "run_times": {"this_property": ["r²SCAN+rVV10 single point with band energies, 6 runs (44 atoms, 36 k-points): from 7 s (bands at 1 k-point) to 30 s (bands at 320 k-points) on 16 vCPUs (AMD EPYC), summing to 2.0 min.", "BoltzTraP2, band interpolation and Boltzmann transport (44 atoms, 4 bands, 365 irreducible k-points): 6 s on 4 vCPUs (AMD EPYC).", "Together these used 32 vCPU-minutes."]}}